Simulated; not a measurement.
{"formula": "Ba3U2VS9", "space_group": "P-3m1", "property": "lattice thermal conductivity", "of": {"temperature_K": 300}, "method": {"name": "harmonic phonons by finite displacements in r²SCAN+rVV10", "program": "Our DFT code for the forces and phonopy 4.13 for the interpolation, with our own scripts for the force constants and sums", "known_error": "In our tests of r²SCAN, 11 of 136 crystals with a measured structure had an imaginary mode, and in 7 crystals whose lowest mode was at 20i to 73i cm⁻¹, VASP's lay within 9 cm⁻¹ of it."}, "notes": ["The vibrations are calculated without spin–orbit coupling, which can shift them with such heavy atoms.", "The remaining notes are on the crystal's structure and ground state.", "A partly filled 5f shell has several states in r²SCAN, and a calculation can end in one that is up to 0.1 eV per atom above the lowest, with another gap and another ranking of the magnetic orders.", "The ground state's moments on uranium are the spins alone, without the orbital moments that spin–orbit coupling brings. The real moments on uranium, and their order, may be quite different, or they may vanish.", "r²SCAN puts the filled 5f levels of uranium too high and the empty ones too low, so the real gap may be much wider than r²SCAN's.", "r²SCAN+rVV10 can choose the wrong magnetic order, or give one to a crystal that really has none."], "caution": "Some of these results are doubtful; see the notes after them.", "structure": {"cell": {"a": 7.104, "c": 8.753}, "sites": [["Ba", "1a", 0, 0, 0], ["Ba", "2d", "1/3", "2/3", 0.337], ["U", "2d", "1/3", "2/3", 0.8147], ["V", "1b", 0, 0, 0.5], ["S", "3e", 0.5, 0, 0], ["S", "6i", 0.1598, 0.8402, 0.6607]], "relaxed_in": "r²SCAN+rVV10", "starting_structure": "a calculated one from the Alexandria database"}, "values": {"conductivity_W_per_m_K": null}, "ground_state": {"method": "r²SCAN+rVV10", "program": "our DFT code", "energy_above_hull_meV_per_atom": 15, "magnetic_order": "antiferromagnetic"}, "notes_on_the_results": {"notes": ["No conductivity was calculated, since the Boltzmann equation needs every phonon to be real.", "There are imaginary modes at 4 of the 4 wavevectors that were calculated. The lowest calculated mode is 83i cm⁻¹ at A. It has 100% of its kinetic energy on S, and moves the atoms mostly perpendicular to c. S moves furthest. So the crystal would distort at 0 K, unless zero-point motion prevents it. Heat can make such a structure stable, which harmonic phonons can't show."]}, "run_times": {"this_property": ["Our DFT code, r²SCAN+rVV10 single point, 57 runs (spin-polarised): from 43 s (30 atoms, 72 k-points) to 30 min (60 atoms, 36 k-points) on 16 vCPUs, summing to 14 h.", "Our DFT code, PBEsol+U single point, 2 runs (30 atoms, 36 k-points, spin-polarised): 44 to 47 s each on 4 vCPUs (Intel Xeon).", "Our DFT code, PBEsol+U single point, 2 runs (30 atoms, spin-polarised): 13 s (72 k-points) and 32 s (81 k-points) on 16 vCPUs.", "Our DFT code, PBEsol+U search for the lowest filling of the orbitals (30 atoms, 4 k-points, spin-polarised, light settings): 30 s on 4 vCPUs (Intel Xeon).", "Our DFT code, PBEsol+U relaxation (30 atoms, 36 k-points, spin-polarised, 5 steps): 94 s on 16 vCPUs (Intel Xeon).", "Our DFT code, PBEsol+U single point with band energies, 2 runs (30 atoms, 81 k-points, spin-polarised): 30 s (bands at 33 k-points) and 86 s (bands at 50 k-points) on 16 vCPUs.", "Our DFT code, PBEsol+U DFPT permittivity and Born charges with their ground state (30 atoms, 81 k-points, 384-point k-mesh for the field's response in a reduced basis, spin-polarised): 8.2 min on 32 vCPUs (AMD EPYC).", "phonopy, phonon spectrum and thermal properties from given force constants (15 atoms): 7 s on 4 vCPUs (Intel Xeon).", "phonopy, phonon density of states from given force constants (15 atoms): 4 s on 4 vCPUs (Intel Xeon).", "Together these used 222 vCPU-hours."]}}